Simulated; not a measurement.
{"formula": "InGa5", "space_group": "Immm", "property": "orbital make-up of the electronic states", "method": {"name": "r²SCAN, with Löwdin's projections of the states", "program": "our DFT code", "known_error": "In our tests on 61 crystals, our DFT code and VASP agreed within 0.05 eV on a centre and 1 point on a share nine times in ten, but another choice of orbitals often changes a share by 10 to 60% of itself, and typically moves a centre by 0.1 eV, or by 0.3 for an early metal's d and 0.7 for a metal's p."}, "notes": ["Our DFT code projects the states on free atoms' orbitals, made orthogonal by Löwdin's method, and our own script averages over energy, so counts and shares are approximate.", "A shell's centre is the mean energy of the middle 80% of its filled states, over all its element's atoms, and its marks are the means around their 10% and 90% points. Its count includes its share of the bonds, so a formally empty shell has one too.", "Energies are from the Fermi level, and states are counted down to −17 eV. A shell may have gaps between its marks, so its centre is a mean and needn't be a level. Weight in a distant band can pull a mark far out, and the centre too.", "Densities of states are of both spins, and are converged to about 5%, except beside narrow peaks and in dips. Those at the Fermi level are averaged over about 0.1 eV, so beside a steep edge they take in its tail.", "The rest of the states lies in shells that aren't named, such as most elements' outer s, or in no orbital, as between the atoms.", "These states are calculated without spin–orbit coupling, which would split In 5p."], "caution": "The crystal's structure or ground state is in some doubt; see the notes after the results.", "structure": {"cell": {"a": 3.808, "b": 7.648, "c": 8.337}, "sites": [["In", "2a", 0, 0, 0], ["Ga", "2d", 0.5, 0, 0.5], ["Ga", "8l", 0, 0.1802, 0.335]], "relaxed_in": "r²SCAN", "starting_structure": "a calculated one from the Alexandria database"}, "values": {"filled_shells": {"In 5s": {"electrons_per_atom": 1.4, "centre_eV": -3.99, "lower_mark_eV": -7.6, "upper_mark_eV": -0.9}, "In 5p": {"electrons_per_atom": 1.3, "centre_eV": -3.7, "lower_mark_eV": -9.2, "upper_mark_eV": -0.6}, "Ga 4s": {"electrons_per_atom": 1.1, "centre_eV": -5.84, "lower_mark_eV": -10.2, "upper_mark_eV": -1.6}, "Ga 4p": {"electrons_per_atom": 2.0, "centre_eV": -3.9, "lower_mark_eV": -8.9, "upper_mark_eV": -0.6}}, "states_at_the_fermi_level_per_eV_per_atom": 0.31, "mean_states_per_eV_per_atom_in_ranges_from_the_fermi_level": {"−1.5 to 0 eV": 0.41, "−0.3 to 0 eV": 0.36, "0 to 0.3 eV": 0.29, "0 to 1.5 eV": 0.38}, "shares_at_the_fermi_level_percent": {"Ga 4p": 65, "Ga 4s": 15, "In 5p": 11, "In 5s": 7, "the rest": 2}, "states_at_the_fermi_level_per_eV_per_atom_of_its_element": {"In 5s": 0.12, "In 5p": 0.21, "Ga 4s": 0.056, "Ga 4p": 0.24}}, "ground_state": {"method": "r²SCAN", "program": "our DFT code", "energy_above_hull_meV_per_atom": 95, "magnetic_order": "none"}, "notes_on_the_results": {"notes": ["Within 1.5 eV of the Fermi level the density of states, per eV and atom and averaged over about 0.1 eV, is highest (0.46) at +1.35 eV. Within 1.5 eV of the Fermi level it is lowest (0.28) at +0.15 eV.", "The remaining notes are on the crystal's structure and ground state.", "The crystal's relaxation moved far from the starting structure."]}, "run_times": {"this_property": ["Our DFT code, r²SCAN single point with density of states (6 atoms, 10×10×10 k-mesh, 19×19×19 k-mesh for the density of states): 54 s on 16 vCPUs (Intel Xeon)."]}}